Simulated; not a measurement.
{"subject": "Segregation of B to the coincidence interface of Ru(0001) with Al-terminated α-Al2O3(0001)", "series": ["Guests at the coincidence interface of Ru(0001) with Al-terminated α-Al2O3(0001), in which the guest changes", "B at the interfaces of Ru (hcp), in which the other material or the faces that meet changes"], "method": "Plane-wave PAW r²SCAN, at a cutoff of 540 eV, with no spin–orbit coupling, zero-point energy or entropy. The periodic cell has 164 sites and one guest for every 0.76 nm² of the interface, 9.4 Å from its images. Its size is fixed, and its second interface, whose atoms are held, is 14.9 Å away across the Ru. The learned potential PET-MAD proposed forms at the interface from 46 starts. r²SCAN relaxed 6 of those forms, mostly the likeliest to be lowest. The perfect crystal, in a cell of 96 sites, was searched likewise. The starts had the guest both on sites and in holes, and an atom that it replaces goes to the perfect crystal. A guest beside a vacancy wasn't tried, and a large one may lie lower there. Nor was it tried on the sites of the Al2O3 or inside that, where it may lie lower. Relaxations ran to 0.015 eV/Å, looser than the program's default, on 6 k-points with a Gaussian smearing of 0.25 eV. Each energy is a single point on 31 k-points, at a smearing of 0.15 eV, with a search for lower electronic states, extrapolated to no smearing. In those the program solves a few k-points and interpolates to the rest, which isn't its default, and the search's trials take a coarser mesh. The other cells' meshes are about as dense. The other methods are such single points on r²SCAN's lowest structures, scaled to their own volume of Ru: PBEsol (510 eV, lengths × 0.9954) and RPBE (510 eV, lengths × 1.0116). Neighbours are an element's atoms up to 1.25 times as far as its nearest. A Bader charge is left out where the program warned that the basins are ill-defined. A segregation energy is a form's energy less that of the guest's lowest form in the perfect crystal, so a negative one means that the interface binds it. Whether the guest would dissolve or precipitate isn't tested.", "known_errors": "In our tests on 6 cases at interfaces, twice the area moved the lowest segregation energy by 0.04 eV on average (8% of the mean size, and at most 0.11 eV), and the change in the work of separation by 0.07 eV on average (8% of the mean size, and at most 0.18 eV). Harder searches on other potentials found a form over 0.05 eV lower, in the bulk or at the interface, in none of 20 random cases, and on the faces in 4 of 20. None of those tests had a compound wire or SiO2. ", "lab_check": "Too few measurements could be compared to pass or fail our segregation energies at interfaces. Against the only one, a loosely measured enthalpy at Al's interface with Al₂O₃, r²SCAN bound the guest too weakly, by 57% of the measured size.", "clean_interface": {"method": "r²SCAN", "surface_cells_of_wire_and_partner": [3, 1], "angle_between_their_shortest_lattice_vectors_deg": 30.0, "wire_strain_percent": 0, "partner_principal_strains_percent": [-1.6, -1.6], "wire_thickness_A": 14.9, "partner_thickness_A": 9.7, "wire_atoms_in_a_full_layer": 12, "wire_atoms_added_at_the_interface": 0, "wires_outer_layers": [{"atoms": 12, "spacing_from_the_partners_first_layer_A": 1.98}], "pairs_across_the_interface": {"Ru-Al": {"shortest_A": 2.57, "within_3.2_A": {"pairs_per_nm2": 15.8, "mean_A": 2.57}}, "Ru-O": {"shortest_A": 2.3, "within_2.54_A": {"pairs_per_nm2": 15.8, "mean_A": 2.3}}}, "work_of_separation_J_m2": 1.55, "work_of_parting_one_layer_within_the_wire_J_m2": 6.49, "found_by": "learned potentials' searches over translations and the number of the wire's atoms, with the lowest forms relaxed in r²SCAN. The orientation and termination were chosen, and the interface was kept sharp.", "works_between_the_materials": "They're of this form in a slab with the oxide's far face bare, since a second interface raises them."}, "doubts": ["Some of these results are doubtful; see the notes after them."], "in_the_perfect_crystal": [{"form": "interstitial", "r²SCAN": {"nearest_site_of_the_clean_cell_A": 1.89, "guest_to_neighbours_A": {"Ru": [2.02, 2.02, 2.02, 2.02, 2.02, 2.02]}, "guest_Voronoi_volume_A3": 8.2, "largest_move_of_the_host_A": 0.13, "guest_Bader_charge_e": -0.12}}, {"form": "in place of Ru", "r²SCAN": {"site_without_the_guest": {"neighbours": "12 Ru at a mean 2.67 Å", "Voronoi_volume_A3": 13.5}, "guest_off_that_site_A": 0.63, "guest_to_neighbours_A": {"Ru": [2.19, 2.2, 2.45, 2.46, 2.48, 2.48]}, "guest_Voronoi_volume_A3": 12.8, "largest_move_of_the_host_A": 0.06, "guest_Bader_charge_e": -0.16, "above_the_lowest_eV": 1.07}}], "at_the_interface": [{"form": "in place of Ru, 1.5 Å from the plane", "such_places_per_nm2": 15.79, "r²SCAN": {"site_without_the_guest": {"neighbours": "1 O at a mean 2.30 Å, 9 Ru at a mean 2.66 Å and 1 Al at a mean 2.57 Å", "Voronoi_volume_A3": 13.2}, "guest_off_that_site_A": 0.67, "guest_to_neighbours_A": {"Ru": [2.1, 2.23, 2.39, 2.41, 2.43], "Al": [2.57]}, "guest_Voronoi_volume_A3": 12.4, "largest_move_of_the_host_A": 0.22, "guest_Bader_charge_e": -0.27}}, {"form": "interstitial, 0.8 Å from the plane, towards the Al2O3", "such_places_per_nm2": 5.26, "r²SCAN": {"nearest_site_of_the_clean_cell_A": 1.57, "guest_to_neighbours_A": {"O": [1.51, 1.51, 1.52]}, "guest_Voronoi_volume_A3": 7.2, "largest_move_of_the_host_A": 0.55, "segregation_energy_eV": -0.22}}, {"form": "interstitial, 4.2 Å from the plane", "such_places_per_nm2": 15.79, "r²SCAN": {"nearest_site_of_the_clean_cell_A": 1.85, "guest_to_neighbours_A": {"Ru": [1.99, 2.0, 2.0, 2.03, 2.04, 2.04]}, "guest_Voronoi_volume_A3": 8.3, "largest_move_of_the_host_A": 0.15, "guest_Bader_charge_e": -0.17, "segregation_energy_eV": 0.39}}, {"form": "in place of Ru, 2.6 Å from the plane", "such_places_per_nm2": 5.26, "r²SCAN": {"site_without_the_guest": {"neighbours": "12 Ru at a mean 2.65 Å", "Voronoi_volume_A3": 13.2}, "guest_off_that_site_A": 0.65, "guest_to_neighbours_A": {"Ru": [2.09, 2.1, 2.35, 2.36, 2.37]}, "guest_Voronoi_volume_A3": 12.4, "largest_move_of_the_host_A": 0.16, "segregation_energy_eV": 0.79}}, {"form": "in place of Ru, 2.5 Å from the plane", "such_places_per_nm2": 5.26, "r²SCAN": {"site_without_the_guest": {"neighbours": "12 Ru at a mean 2.65 Å", "Voronoi_volume_A3": 13.2}, "guest_to_neighbours_A": {"Ru": [2.09, 2.1, 2.35, 2.36, 2.37]}, "guest_Voronoi_volume_A3": 12.4, "largest_move_of_the_host_A": 0.16, "segregation_energy_eV": 0.85}}], "cohesion": {"method": "The cell is parted between its two materials by 13 Å of vacuum, with a dipole correction, and relaxed. The change in the work of separation is the guest's energy on the faces less that in its lowest form at the interface (Rice and Wang's measure), so a positive one strengthens it and a negative one embrittles it. This is ideal brittle parting, with no plasticity, and it matters only as far as the guest gathers there. r²SCAN relaxed 3 of the potential's forms on the faces. The two materials stay joined at the cell's second interface.", "lab_check": "This sort missed its lab check, of the sign of a guest's effect on adhesion. With the guest in the lowest form that counted on either face, r²SCAN (in some cases r²SCAN+rVV10) had the right sign in 12 of 13 cases where it lowers a measured adhesion, and in 6 of 11 where it raises one (3 of 11 before we found values on oxides' faces unsound, and stopped counting them). With the guest kept on the wire's face those were 9 of 13 and 9 of 11. Most of the measurements are loose, and a bare face can be far more reactive than a real one.", "with_the_guest_on_the_face_of_the_wire": {"form": "added, 1.2 Å beyond the outermost plane of the face of Ru", "r²SCAN": {"guest_to_neighbours_A": {"Ru": [2.01, 2.01, 2.01]}, "largest_move_of_the_host_A": 0.12, "guest_Bader_charge_e": 0.02, "change_in_work_function_eV": 0.19, "segregation_energy_eV": -1.21}, "at_this_coverage": {"r²SCAN": {"J_m2": -0.18, "percent_of_the_clean_work": -11.4}}}, "with_the_guest_on_the_face_of_the_other_material": "No value is given. In this cell a guest there can trade electrons with the wire, through the second interface, which it couldn't once they were parted. "}, "structure": {"about": "The lowest form at the interface, relaxed in r²SCAN, in Å, from the guest outwards. The interface is normal to z.", "cell": [[8.113, 4.684, 0.0], [-8.113, 4.684, 0.0], [0.0, 0.0, 24.559]], "atoms": "B 0.00 0.00 0.00; Ru -1.24 0.46 -1.63; Ru 1.49 0.42 -1.60; Ru 1.41 1.87 0.49; Ru -1.19 2.04 0.47; Ru 0.15 -1.86 -1.56; Al -1.05 0.33 2.32; Ru -2.61 -0.38 0.48; Ru -1.15 -2.57 0.49; Ru 2.85 -0.31 0.49; O 0.28 -0.49 2.94; Ru 1.44 -2.70 0.50; Ru 0.16 2.77 -1.57; Ru -2.55 -1.91 -1.56; O -1.13 2.03 2.75; O 1.40 1.92 2.78; Ru 0.14 -0.35 -3.70; Ru 2.85 -1.91 -1.54; O -2.59 -0.39 2.75; O -1.13 -2.58 2.77; O 2.92 -0.24 2.78; Ru -2.56 2.79 -1.58; Al 1.53 0.40 3.80; O 1.40 -2.76 2.77; Ru -3.92 0.43 -1.58; Ru 2.85 2.78 -1.54; Al 2.88 -1.93 2.51; Ru 0.22 4.26 0.49; Ru -3.84 1.95 0.48; Ru -1.20 2.01 -3.73; Ru 1.51 2.00 -3.71; Ru 4.20 0.44 -1.57; Al 0.18 -1.91 4.07; Ru -2.57 -0.37 -3.73; Al 2.87 2.74 2.46; Ru 2.86 -0.36 -3.72; Ru -1.20 -2.69 -3.69; Ru 4.28 1.96 0.49; Ru 1.51 -2.69 -3.70; Al 0.18 2.73 4.03; Al -2.51 -1.92 3.75; O -3.78 1.88 2.76; O 0.27 4.21 2.77; O 0.28 1.15 4.99; Al -2.50 2.73 3.74; O -1.28 -1.21 4.98; Ru -5.26 -0.26 0.49; O 1.57 -1.06 4.98; O 4.34 1.89 2.76; Ru 5.48 -0.37 0.49; Al -3.85 0.41 4.01; O -2.51 1.29 4.94; Ru 0.15 4.34 -3.69; Ru -3.91 1.99 -3.70; O 2.81 1.16 4.93; Al 4.25 0.41 4.03; O -5.19 -0.25 2.77; Ru 4.20 1.99 -3.69; Ru -1.20 0.43 -5.85; Al -1.17 0.41 5.89; Ru 1.51 0.43 -5.85; O 0.26 -3.55 4.94; O 5.47 -0.41 2.76; Ru 0.16 -1.91 -5.84; O -1.25 3.49 4.91; O 1.55 3.63 4.92; O -3.80 -1.20 4.91; Ru -5.27 -0.35 -3.70; Ru 0.16 2.77 -5.83; Al 1.53 0.41 6.40; Ru -2.55 -1.92 -5.84; O 4.32 -1.22 4.92; Ru 5.56 -0.34 -3.70; Ru 2.86 -1.91 -5.84; Ru -6.62 0.44 -1.56; Al 2.90 -1.93 5.90; Ru -2.55 2.78 -5.85; Ru -3.91 0.43 -5.84; Ru 2.86 2.77 -5.85; Ru 6.91 0.43 -1.54; Al 2.89 2.76 5.88; Al -2.51 -1.92 6.38; O 0.07 -0.33 7.16; Ru 4.21 0.43 -5.84; O -5.31 1.16 4.92; Al 6.94 0.42 2.47; Al -2.52 2.75 6.37; O -1.15 1.87 7.15; O -2.44 -0.29 7.15; O 5.61 1.28 4.92; Al -6.58 0.40 3.76; O 1.63 2.05 7.15; O 2.91 -0.47 7.15; O -1.15 -2.83 7.15; O 1.62 -2.64 7.15; Ru 0.16 -0.36 -7.97; Ru -1.19 1.99 -7.99; O 0.07 4.35 7.14; Ru 1.51 1.99 -7.99; Ru -2.54 -0.36 -7.99; O -3.98 2.01 7.14; Al 0.18 -1.93 8.22; Ru 2.86 -0.36 -7.99; O 4.14 2.02 7.14; Ru -1.19 -2.70 -7.99; Al -1.18 0.42 8.47; Ru 1.51 -2.69 -7.99; Al 0.18 2.76 8.21; Ru -6.60 0.43 -5.84; O -5.21 -0.47 7.14; Ru 6.92 0.43 -5.85; Ru 0.16 4.33 -7.98; Al -3.88 0.42 8.21; Ru -3.90 1.99 -7.99; Al 6.94 0.41 5.88; O 5.67 -0.30 7.13; Al 2.88 -1.92 8.47; Al -6.58 0.41 6.38; Ru 4.22 1.99 -7.98; Al 4.23 0.42 8.21; Al 2.88 2.76 8.47; O 0.15 1.26 9.32; O -1.11 -1.15 9.32; O 1.49 -1.20 9.32; Ru -5.25 -0.36 -7.98; O -2.57 1.14 9.32; Ru 5.57 -0.35 -7.98; O 2.95 1.19 9.32; O 0.15 -3.42 9.32; O -1.11 3.54 9.32; Al 1.53 0.42 9.93; O 1.49 3.49 9.32; O -3.91 -1.08 9.32; Ru -1.18 0.42 -10.11; Ru 1.52 0.42 -10.14; O 4.20 -1.08 9.32; Ru 0.17 -1.92 -10.11; Al -2.53 -1.92 9.93; Ru 0.17 2.77 -10.10; Al -2.53 2.76 9.93; Ru -2.54 -1.92 -10.14; Ru 2.87 -1.92 -10.11; O -5.17 1.19 9.32; Ru -2.54 2.77 -10.14; Ru -3.89 0.42 -10.10; Ru 2.87 2.77 -10.11; O 5.54 1.14 9.32; Al 6.94 0.42 8.47; Ru 4.23 0.42 -10.10; Al -6.59 0.42 9.93; Ru -6.59 0.42 -10.14; Ru 0.17 -0.37 -12.17; Ru 6.93 0.42 -10.11; Ru -1.17 1.98 -12.17; Ru 1.53 1.99 -12.17; Ru -2.53 -0.35 -12.17; Ru 2.89 -0.36 -12.17; Ru -1.17 -2.71 -12.17; Ru 1.53 -2.70 -12.17; Ru 0.17 4.32 -12.17; Ru -3.89 1.98 -12.17; Ru 4.22 1.98 -12.17; Ru -5.23 -0.36 -12.17; Ru 5.58 -0.35 -12.17"}, "notes_on_the_results": {"doubts": ["Some forms at the interface were set aside, since their host stayed below the clean cell's energy without the guest. So that cell isn't its own lowest form."]}, "run_times": ["relaxations with the learned potential PET-MAD, which propose the guest's sites, 4 runs (96 to 164 atoms): 93 to 376 s each on 16 vCPUs (AMD EPYC, Intel Xeon).", "r²SCAN relaxation, 13 runs (96 to 165 atoms): 108 to 707 s each on 8 vCPUs (AMD EPYC).", "r²SCAN single point, with a search for lower electronic states, in the DFT code, 9 runs (96 to 165 atoms): 428 to 3,344 s each on 16 vCPUs (AMD EPYC, Intel Xeon).", "PBEsol stresses of the perfect crystal, for its lattice, in the DFT code (2 atoms): 13 s on 16 vCPUs (AMD EPYC).", "PBEsol single point, with a search for lower electronic states, in the DFT code, 2 runs (96 to 97 atoms): 361 to 590 s each on 8 vCPUs (AMD EPYC).", "RPBE stresses of the perfect crystal, for its lattice, in the DFT code (2 atoms): 13 s on 16 vCPUs (AMD EPYC).", "RPBE single point, with a search for lower electronic states, in the DFT code, 2 runs (96 to 97 atoms): 391 to 434 s each on 8 vCPUs (AMD EPYC).", "PBEsol single point, with a search for lower electronic states, in the DFT code, 3 runs (164 to 165 atoms): 28 to 63 s each on one H100.", "PBEsol single point, with a search for lower electronic states, in the DFT code, 2 runs (164 atoms): 27 to 37 s each on one H200.", "RPBE single point, with a search for lower electronic states, in the DFT code, 3 runs (164 to 165 atoms): 29 to 45 s each on one H100.", "RPBE single point, with a search for lower electronic states, in the DFT code, 2 runs (164 atoms): 28 to 42 s each on one H200.", "r²SCAN relaxation (164 atoms): 19 s on one H200.", "r²SCAN relaxation, 4 runs (164 to 165 atoms): 18 to 26 s each on one H100.", "r²SCAN single point, with a search for lower electronic states, in the DFT code (164 atoms): 70 s on one H200.", "r²SCAN single point, with a search for lower electronic states, in the DFT code, 2 runs (164 to 165 atoms): 75 to 83 s each on one H100."]}